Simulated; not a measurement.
{"step": "HCOOH* → HCO* + OH*", "covered_by": "Me-amd*, 4 in the cell, or 2.4 a nm²", "abbreviations": {"Me-amd": "N,N'-dimethylacetamidinate, C4H9N2"}, "face": "Ru(10-15)", "about": "Part of a network of reactions for the thermal atomic layer deposition of Ru on itself. The slab was cut from the crystal at rev-vdW-DF2's lattice (a = 2.711, c = 4.276 Å), and is 7.2 Å thick, with its lowest 50% of atoms held. It has narrow (0001) terraces, between steps of both close-packed sorts. In rev-vdW-DF2's tests of this slab with Cl, CO and an adatom, a finer k-mesh than the energies' moved an energy of adsorption by up to 0.01 eV (0.6%), a wider cell (where the site was the same) by 0.01 eV (0.6%), and more held layers by 0.13 eV (7.0%), where the percentages are of those energies' mean size.", "method": "Plane-wave PAW DFT in our DFT code. rev-vdW-DF2 made the structures and vibrations, from starts that learned potentials proposed, and r²SCAN+rVV10, optB88-vdW and RPBE are single points on those structures. optB88-vdW is close kin to rev-vdW-DF2, so their agreement shows little. RPBE has no dispersion, so it binds large fragments too weakly, to the slab and to each other. A star marks what is adsorbed. Energies are electronic, with no zero-point energy unless they say so. PET-MAD ran with D3 dispersion. The slab is Ru100, with its lowest 50 atoms held, in a cell of 1.69 nm² by 25 Å, with a dipole correction. Its k-mesh is 2×2 shifted for structures and 2×2 shifted for energies, which are extrapolated from a Gaussian smearing of 0.2 eV. Each energy had a search for lower electronic states. rev-vdW-DF2's also tested for a magnet, and the other methods have spin only where it found one. In a bond or a structure the slab's atoms are marked (s) and the layer's (l), and z is from the slab's highest atom under the layer alone. Atoms count as bonded within 1.22 times the sum of their covalent radii plus 0.1 Å, and hollows of different stacking aren't told apart. Wavenumbers are with the slab held still, so by the reduced mass the stretch of a bond to one of its atoms is too low, by up to about half where that atom is much the lighter. The layer is held still too, so the stretch of a heavy atom's bond to one of its light atoms can be several times too low. The layer's copies are spectators, and whatever the equation names is added to them. Every structure has that same count, which stay whole on the slab but are arranged anew, and its energy is taken against the layer alone, as its own search arranged it, which needn't be the lowest way. What is added can squeeze the spectators into the rest of a small cell, which can cost more than on a wide face at this coverage. Only a metal atom that is added, bare or in a complex, may bond to spectators, and not if one of its ligands is their like. Any other bond to one counts as another species, and so as another step. Whether such a layer would form, or last at a process's temperature, isn't tested here. Each reactant and product is at its lowest found, in a cell of its own with the whole layer.", "the_layer_alone_in_rev-vdW-DF2": {"copies_by_their_bonds": {"N to 1 Ru (×2)": 4}}, "search": "The learned potential PET-MAD began 18 scans and 40 guesses with the bonds half made, tried tops in 112 further arrangements of the spectators, and refined the lowest. DFT tried 3 of its lowest paths, and a lower one may exist. Moves between sites, of the spectators too, are taken to be faster than the step.", "known_errors": ["Against 15 barriers of small molecules on Ru, Rh, Ir and NiAl, derived from measurements (three are those of functionals that match molecular beams, one of them RPBE), the mean absolute error was 0.41 eV (46% of the mean size) in rev-vdW-DF2, 0.50 (55%) in r²SCAN+rVV10, 0.35 (39%) in optB88-vdW and 0.16 (18%) in RPBE. On average rev-vdW-DF2 put the 7 from the gas 0.56 eV (77%) too low, the 5 splittings on the surface 0.29 eV (31%) too low and the 3 recombinations 0.28 eV (22%) too high. In rev-vdW-DF2, 29 differences between them of over 0.2 eV (0.87 on average) were 58% off, and 86% had the right sign. So rev-vdW-DF2 missed our pass mark (0.2 eV and 25%, with differences under 50% off and 85% right in sign). RPBE met it. Trends between faces are barely tested. No measured case had a halogen, a precursor or a large ligand, or was on Mo or a silicide.", "That check is of clean faces. Among spectators only two values were checked, water's binding among O on Ru and CO's barrier to burning among O on Rh (with 0.44 of a layer, against the measured 0.5), and the mean absolute error was 0.18 eV (20% of the mean size) in rev-vdW-DF2, 0.33 (37%) in r²SCAN+rVV10, 0.18 (21%) in optB88-vdW and 0.27 (30%) in RPBE. These are too few for a pass.", "A lower arrangement may exist. A fragment that is no step's reactant has seldom had such a start.", "Of 161 random states and tops on covered faces, a search twice as long from another seed found one lower by over 0.1 eV for 29 (18%), by 1.12 eV at most, and only a higher one for 25. It found one for 1 of the 2 that had none.", "In 14 random cases with no spin in the narrower cells, VASP's r²SCAN+rVV10 gave the saddles' heights over their two ends within 0.008 eV of this program's on average (1.0% of their mean size), and 0.04 eV at worst."], "outcome": "The top is a saddle that was converged on DFT's forces, with a negative curvature along its mode. DFT relaxations from its two sides gave the structures before and after it. Those could stop at 0.05 eV/Å, so either may be a shelf and no true minimum.", "top_above_the_reactants_eV": {"covered": {"rev-vdW-DF2": 0.22, "r²SCAN+rVV10": 0.13, "optB88-vdW": 0.18, "RPBE": 0.71, "range": "0.58 eV, 187% of their mean size (0.09 eV without RPBE)"}, "clean": {"rev-vdW-DF2": 0.44, "r²SCAN+rVV10": 0.48, "optB88-vdW": 0.39, "RPBE": 0.43}}, "top_above_the_free_molecule_eV": {"covered": {"rev-vdW-DF2": -0.56, "r²SCAN+rVV10": -0.79, "optB88-vdW": -0.66, "RPBE": 0.84, "range": "1.63 eV, 229% of their mean size (0.23 eV without RPBE)", "signs": "differ, but only by RPBE's"}, "clean": {"rev-vdW-DF2": -0.87, "r²SCAN+rVV10": -1.12, "optB88-vdW": -0.9, "RPBE": -0.1}}, "top_above_the_products_eV": {"covered": {"rev-vdW-DF2": 1.31, "r²SCAN+rVV10": 1.54, "optB88-vdW": 1.08, "RPBE": 0.66, "range": "0.88 eV, 77% of their mean size (0.46 eV without RPBE)"}, "clean": {"rev-vdW-DF2": 1.48, "r²SCAN+rVV10": 1.64, "optB88-vdW": 1.36, "RPBE": 1.17}}, "reaction_energy_eV": {"covered": {"rev-vdW-DF2": -1.09, "r²SCAN+rVV10": -1.4, "optB88-vdW": -0.9, "RPBE": 0.05, "range": "1.45 eV, 169% of their mean size (0.50 eV without RPBE)", "signs": "differ, but only by RPBE's"}, "clean": {"rev-vdW-DF2": -1.05, "r²SCAN+rVV10": -1.16, "optB88-vdW": -0.97, "RPBE": -0.74}}, "rise_of_the_top_from_the_clean_face_eV": {"rev-vdW-DF2": 0.3, "r²SCAN+rVV10": 0.33, "optB88-vdW": 0.24, "RPBE": 0.94, "range": "0.70 eV, 155% of their mean size (0.09 eV without RPBE)", "signs": "agree"}, "rates": {"about": "By transition-state theory, at kT/h over the highest in free energy of the top and the two sides, with no tunnelling, diffusion or count of equivalent paths. Where two fragments meet, a constant is per site, and is to be multiplied by both coverages. The adsorbate's atoms vibrate harmonically on a rigid slab, with imaginary modes and those under 50 cm⁻¹ raised to that, which understates the entropy of what is loosely bound. They leave out the layer's own vibrations and the entropy of its arrangements.", "°C": [200, 300, 400], "forward": {"rev-vdW-DF2_zero_point_change_to_the_top_eV": -0.06, "rev-vdW-DF2_prefactor_over_the_top_at_300_°C_per_s": "5.3e+11", "log10_rate_constant_per_s": {"rev-vdW-DF2": [9.9, 10.2, 10.5], "r²SCAN+rVV10": [10.9, 11.1, 11.2], "optB88-vdW": [10.4, 10.6, 10.8], "RPBE": [4.7, 6.0, 6.9], "range": [6.2, 5.1, 4.3], "range_without_RPBE": [1.0, 0.9, 0.7]}}, "backward": {"rev-vdW-DF2_zero_point_change_to_the_top_eV": 0.07, "rev-vdW-DF2_prefactor_over_the_top_at_300_°C_per_s": "4.7e+12", "log10_rate_constant_per_s": {"rev-vdW-DF2": [-2.1, 0.5, 2.3], "r²SCAN+rVV10": [-4.5, -1.5, 0.6], "optB88-vdW": [0.4, 2.5, 4.0], "RPBE": [4.9, 6.2, 7.2], "range": [9.4, 7.7, 6.6], "range_without_RPBE": [4.9, 4.0, 3.4]}}, "from_the_gas": {"about": "Of an ideal gas that is trapped at every collision, and then either leaves or takes this step, on 15 sites a nm². It assumes a free way to where the path begins, which may be a ready hole in the layer, so the real chance may be orders of magnitude lower.", "collisions_per_site_and_s_at_10_Pa": [12000.0, 11000.0, 10000.0], "log10_chance_per_collision_if_the_way_in_is_free": {"rev-vdW-DF2": [0.0, -0.1, -0.4], "r²SCAN+rVV10": [0.0, 0.0, 0.0], "optB88-vdW": [0.0, 0.0, -0.1], "RPBE": [-13.4, -11.8, -10.7], "range": [13.4, 11.8, 10.7], "range_without_RPBE": [0.0, 0.1, 0.4]}}}, "in_rev-vdW-DF2": {"apart": {"HCOOH*": "O to 1 Ru", "HCO*": "C to 3 Ru; H to 1 Ru; O to 2 Ru", "OH*": "O to 2 Ru"}, "along_the_path": {"before": {"eV_against_the_top_on_the_structures_mesh": -0.2, "parting_C2–O4_Å": 1.51, "bonded": "O to 1 Ru (×2); C to 1 Ru"}, "top": {"eV_against_the_top_on_the_structures_mesh": 0.0, "parting_C2–O4_Å": 2.04, "bonded": "O to 1 Ru (×2); C to 1 Ru"}, "after": {"eV_against_the_top_on_the_structures_mesh": -0.36, "parting_C2–O4_Å": 3.33, "bonded": "O to 1 Ru; C to 1 Ru; O to 2 Ru"}}, "at_the_top": {"bonds_to_the_slab_Å": {"O1–Ru(s)": [2.15], "C2–Ru(s)": [2.07], "O4–Ru(s)": [2.08]}, "own_bonds_Å": {"O1–C2": 1.28, "C2–H3": 1.11, "O4–H5": 0.98}, "bader_charge_e": -0.86, "bader_charges_e": {"O1": -1.1, "C2": 0.69, "H3": 0.03, "O4": -0.99, "H5": 0.52}, "work_function_eV": {"the_layer_alone": 2.95, "with_it": 3.04}, "wavenumbers_cm-1": "206i 135 177 203 343 368 396 490 664 781 863 1189 1315 2808 3487", "to_the_nearest_spectators_Å": ["H3–H(l) 2.38", "H5–N(l) 2.46", "O1–H(l) 2.51"], "structure_Å": "O1 0.00 0.00 1.21; C2 -1.22 0.35 1.36; H3 -1.56 0.51 2.41; O4 -1.11 2.37 1.10; H5 -0.13 2.50 1.15; Ru(s) -0.06 -0.30 -0.93; Ru(s) -2.55 -0.07 -0.16; Ru(s) -1.41 2.15 -0.95; H(l) -3.83 0.73 3.09; N(l) 1.68 3.92 2.02; H(l) 2.40 -0.29 1.90"}}, "notes": ["Some of the clean face's values are from a cell of another width.", "In RPBE the reactant lies above the free molecule at this structure, so barriers and rates from that state mean little there."], "doubts": ["The barrier to getting through the layer from the gas has no estimate here, and may be what limits this step.", "Some of these results are doubtful; see the notes after them."], "notes_on_the_results": {"doubts": ["In rev-vdW-DF2 1 of 5 starts of HCOOH* on the clean face didn't stay as they were. The lowest of those became COOH* + H*, 0.36 eV below the given state, which may be short-lived.", "In rev-vdW-DF2 1 of 4 starts of HCO* didn't stay as they were. The lowest of those became CO* + H*, 0.44 eV below the given state, which may be short-lived."]}, "run_times": ["a search for a fragment's layers with the learned potential PET-MAD (220 atoms): 7,335 s on 16 vCPUs (AMD EPYC).", "anneals by molecular dynamics, and relaxations with a learned potential, and not DFT (160 atoms): 135 s on one shared H100.", "relaxations with a learned potential, and not DFT (160 atoms): 3 s on one shared H100.", "rev-vdW-DF2 relaxation of a slab in our DFT code, 4 runs (160 atoms): 774 to 1,105 s each on 16 vCPUs (AMD EPYC).", "rev-vdW-DF2 single point on a slab in our DFT code, with a search for lower electronic states, 3 runs (160 to 165 atoms): 194 to 944 s each on 16 vCPUs (AMD EPYC, Intel Xeon).", "a search for a fragment's poses with the learned potential PET-MAD (105 atoms): 786 s on 16 vCPUs (AMD EPYC).", "a search for a step's saddles with the learned potential PET-MAD, 2 runs (105 to 165 atoms): 603 to 3,345 s each on 16 vCPUs (AMD EPYC).", "a search for a fragment's poses among spectators with the learned potential PET-MAD (165 atoms): 1,262 s on 16 vCPUs (AMD EPYC).", "rev-vdW-DF2 search for a saddle and its ends in our DFT code, with the learned potential PET-MAD choosing the steps (165 atoms): 2,959 s on 16 vCPUs (Intel Xeon).", "r²SCAN+rVV10 single point on a slab in our DFT code, with a search for lower electronic states, 2 runs (160 to 165 atoms): 316 to 509 s each on 16 vCPUs (AMD EPYC, Intel Xeon).", "optB88-vdW single point on a slab in our DFT code, with a search for lower electronic states, 2 runs (160 to 165 atoms): 80 to 199 s each on 16 vCPUs (AMD EPYC, Intel Xeon).", "RPBE single point on a slab in our DFT code, with a search for lower electronic states, 2 runs (160 to 165 atoms): 51 to 78 s each on 16 vCPUs (AMD EPYC).", "rev-vdW-DF2 force constants of an adsorbate by finite differences in our DFT code (165 atoms): 2,657 s on 16 vCPUs (Intel Xeon)."]}